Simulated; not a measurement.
{"series": "MoO2(acac)2* + O* → MoO2(CH3C(O)CC(CH3)O)(acac)* + OH* (acac is acetylacetonate, C5H7O2) on Mo(110)", "what_changes": "the layer that covers the face", "about": "These values are gathered from the members' own records, and the series may have further members that aren't given here. A pair of members is compared in the methods that have both. The methods disagree on it if two put it in opposite orders, each by more than any stated margin, and it's otherwise too close to tell if one is within that margin. Signs are counted likewise. A percentage is null where the mean size is within the margin. Agreement between methods doesn't show that they're right.", "quantities": [{"quantity": "the top above the reactants, in eV", "methods_and_checks": ["Plane-wave PAW DFT. rev-vdW-DF2 made the structures and vibrations, from starts that learned potentials proposed, and r²SCAN+rVV10, optB88-vdW and RPBE are single points on those structures. optB88-vdW is close kin to rev-vdW-DF2, so their agreement shows little. RPBE has no dispersion, so it binds large fragments too weakly, to the slab and to each other. A star marks what is adsorbed. Energies are electronic, with no zero-point energy unless they say so. PET-MAD ran with D3 dispersion. A covered cell keeps its whole layer, and no barrier to getting through that is counted. Against 15 barriers of small molecules on Ru, Rh, Ir and NiAl, derived from measurements (three are those of functionals that match molecular beams, one of them RPBE), the mean absolute error was 0.41 eV (46% of the mean size) in rev-vdW-DF2, 0.50 (55%) in r²SCAN+rVV10, 0.35 (39%) in optB88-vdW and 0.16 (18%) in RPBE. On average rev-vdW-DF2 put the 7 from the gas 0.56 eV (77%) too low, the 5 splittings on the surface 0.29 eV (31%) too low and the 3 recombinations 0.28 eV (22%) too high. In rev-vdW-DF2, 29 differences between them of over 0.2 eV (0.87 on average) were 58% off, and 86% had the right sign. So rev-vdW-DF2 missed our pass mark (0.2 eV and 25%, with differences under 50% off and 85% right in sign). RPBE met it. Trends between faces are barely tested. No measured case had a halogen, a precursor or a large ligand, or was on Mo or a silicide. That check is of clean faces. Among spectators only two values were checked, water's binding among O on Ru and CO's barrier to burning among O on Rh (with 0.44 of a layer, against the measured 0.5), and the mean absolute error was 0.18 eV (20% of the mean size) in rev-vdW-DF2, 0.33 (37%) in r²SCAN+rVV10, 0.18 (21%) in optB88-vdW and 0.27 (30%) in RPBE. These are too few for a pass."], "members": [{"member": "none", "r²SCAN+rVV10": 1.21, "optB88-vdW": 1.19, "RPBE": 1.25}, {"member": "O*, 8 in the cell, or 4.6 a nm²", "note": "Its own record lists doubts.", "rev-vdW-DF2": 1.41, "r²SCAN+rVV10": 1.54, "optB88-vdW": 1.51, "RPBE": 1.57}, {"member": "O*, 16 in the cell, or 9.1 a nm²", "note": "Its own record lists doubts.", "rev-vdW-DF2": 1.57, "r²SCAN+rVV10": 1.7, "optB88-vdW": 1.66, "RPBE": 1.79}]}]}